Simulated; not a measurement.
{"material": "monolayer WSSe (Se side down) on Ta(110)", "family": "contacts to monolayer semiconductors", "design": {"channel": "Se-down-WSSe", "contact": "Ta", "face": null}, "system": "monolayer WSSe (Se side down) on Ta(110)", "channel": "WSSe (Se side down)", "contact": "Ta", "contact_structure": "bcc", "contact_face": "(110)", "method": "One unstrained sheet on a slab of the contact, relaxed in r²SCAN+rVV10 by our DFT code, with 0.1 eV of Gaussian smearing, from a structure that the learned potential PET-MAD had chosen and relaxed. The free sheet's HSE06 band edges, with spin–orbit shifts from r²SCAN in VASP, are placed by the electrostatic potential at the sheet's innermost atoms. The values are the cells' weighted mean.", "check_against_measurements": {"summary": "Against published spectra of 18 monolayers on clean conductors (such as those of Bruix et al.), hole barriers were 0.20 eV off (root mean square, and 0.64 at worst), and the change from one channel to another 0.13 eV off, while three monolayer transistors' electron barriers (Xing et al. and Liu et al.) were 0.16 to 0.63 eV under the calculated ones. The change from one contact to another is much less sure: in those spectra it was 0.23 eV off, no better than predicting no change (0.20), and in devices, mostly of thicker flakes that were calculated as one sheet, it was 0.34 eV off against 0.42, a gain that rests on one laboratory's series, with only 5 of 14 large calculated changes measured at half their size or more. One more measured contact gave no result, as its relaxation didn't settle. A later comparison, with one spectrum each of MoSSe, WSSe, PtTe₂, phosphorene, arsenene and PbI₂ (such as that of Sakano et al.), was worse: their hole barriers were 0.38 eV off (0.73 for phosphorene), and a change of channel 0.41 eV, against 0.73 for predicting none. Beyond those, only the dichalcogenides of Mo and W, PtSe₂, InSe and GaSe were compared. The other properties, the metallic compounds and most of the other contacts weren't.", "properties": {"electron barrier": {"bar": "missed, with an error of 0.23 eV in a change of contact in spectra, against 0.20 for predicting no change, though it met the bar in devices and, over all the spectra, for a change of channel", "least_change_taken_as_resolved": "0.45 eV"}, "hole barrier": {"bar": "missed, with an error of 0.23 eV in a change of contact in spectra, against 0.20 for predicting no change, though it met the bar in devices and, over all the spectra, for a change of channel", "least_change_taken_as_resolved": "0.45 eV"}}, "failed": {"a barrier's change between two contacts, against spectra": "an error in a change of 0.23 eV, against a bar of 0.40 and 0.20 for predicting no change, though it beat that against devices"}}, "limits": "This is an ideal, clean and static contact to an undoped sheet, unlike a metal that is evaporated straight onto one. The free sheet's edges are moved rigidly, which leaves out the contact's screening of the gap and the mixing of their states. Barriers read from transistors can be far lower. Only pure Fe, Co and Ni have spin, and no charge density wave is looked for, though a contact's free top layer can relax into one. The sheet can shift one thin slab's work function by up to about 0.3 eV.", "notes": ["its edges are moved with the potential at its middle, so once carriers enter a band that lies on one side, the barriers can be off by about 0.3 eV"], "caution": "Some of these results are doubtful; see the notes after them.", "definitions": "The electron barrier is the sheet's conduction edge less the Fermi level, and the hole barrier the Fermi level less its valence edge. The spacing is between the two facing planes of atoms. The work of separation parts the two without letting either relax.", "free_sheet": {"structure": "Janus 2H", "lattice_A": [3.233, 3.233], "ionisation_energy_eV": 5.216, "electron_affinity_eV": 3.286}, "values": {"electron_barrier_eV": 0.943, "hole_barrier_eV": 0.987, "work_function_of_slab_underside_eV": 4.976, "vacuum_level_change_on_adding_sheet_eV": -0.086, "rigid_work_of_separation_J_per_m2": 1.449, "spacing_between_outer_planes_A": 2.431}, "cells": [{"contact_thickness": "4 planes", "contact_strains": [0.0011, -0.0191], "area_A2": 45.26, "weight": 0.5, "values": {"electron_barrier_eV": 0.946, "hole_barrier_eV": 0.984, "work_function_of_slab_underside_eV": 4.964, "vacuum_level_change_on_adding_sheet_eV": -0.07, "rigid_work_of_separation_J_per_m2": 1.44, "spacing_between_outer_planes_A": 2.431}, "largest_force_eV_per_A": 0.028, "structure_from_learned_potential": {"cell_A": [[0.0, 5.6, 0.0], [-8.082, -2.8, 0.0], [0.0, 0.0, 26.675]], "symbols": ["W", "S", "Se", "W", "S", "Se", "W", "S", "Se", "W", "S", "Se", "W", "S", "Se", "Ta", "Ta", "Ta", "Ta", "Ta", "Ta", "Ta", "Ta", "Ta", "Ta", "Ta", "Ta", "Ta", "Ta", "Ta", "Ta", "Ta", "Ta", "Ta", "Ta", "Ta", "Ta", "Ta", "Ta"], "positions_A": [[-14.02, 2.207, 18.159], [-14.032, 4.091, 19.675], [-13.974, 4.075, 16.474], [-10.766, 2.208, 18.109], [-10.75, 4.061, 19.669], [-10.788, 4.116, 16.447], [-12.374, 5.029, 18.179], [-12.373, 6.909, 19.675], [-12.434, 6.852, 16.416], [-7.552, 2.228, 18.114], [-7.562, 4.074, 19.658], [-7.54, 4.114, 16.364], [-9.161, 5.023, 18.133], [-9.157, 6.893, 19.628], [-9.128, 6.874, 16.249], [-5.43, 0.958, 13.911], [-2.695, 1.836, 13.881], [0.012, 2.78, 13.989], [-5.348, -1.847, 13.93], [-2.696, -0.941, 14.056], [0.015, 0.003, 13.948], [-6.735, 1.867, 11.65], [-4.041, 2.8, 11.65], [-1.347, 3.733, 11.65], [-6.735, -0.933, 11.65], [-4.041, 0.0, 11.65], [-1.347, 0.933, 11.65], [0.0, 0.0, 9.242], [-5.388, -1.867, 9.242], [-2.694, -0.933, 9.242], [0.0, 2.8, 9.242], [-5.388, 0.933, 9.242], [-2.694, 1.867, 9.242], [-1.347, 0.933, 7.0], [-6.735, -0.933, 7.0], [-4.041, 0.0, 7.0], [-1.347, 3.733, 7.0], [-6.735, 1.867, 7.0], [-4.041, 2.8, 7.0]]}, "structure_after_dft": {"cell_A": [[0.0, 5.6, 0.0], [-8.082, -2.8, 0.0], [0.0, 0.0, 26.675]], "symbols": ["W", "S", "Se", "W", "S", "Se", "W", "S", "Se", "W", "S", "Se", "W", "S", "Se", "Ta", "Ta", "Ta", "Ta", "Ta", "Ta", "Ta", "Ta", "Ta", "Ta", "Ta", "Ta", "Ta", "Ta", "Ta", "Ta", "Ta", "Ta", "Ta", "Ta", "Ta", "Ta", "Ta", "Ta"], "positions_A": [[-13.998, 2.201, 18.174], [-14.0, 4.078, 19.692], [-13.94, 4.066, 16.473], [-10.743, 2.223, 18.113], [-10.722, 4.058, 19.682], [-10.773, 4.111, 16.435], [-12.344, 5.022, 18.202], [-12.345, 6.912, 19.681], [-12.401, 6.854, 16.407], [-7.507, 2.215, 18.131], [-7.54, 4.062, 19.669], [-7.497, 4.082, 16.334], [-9.14, 4.997, 18.14], [-9.133, 6.88, 19.625], [-9.079, 6.864, 16.235], [-5.418, 0.965, 13.908], [-2.695, 1.836, 13.874], [0.023, 2.802, 13.963], [-5.353, -1.851, 13.942], [-2.711, -0.936, 14.055], [0.002, 0.016, 13.932], [-6.735, 1.867, 11.616], [-4.041, 2.8, 11.616], [-1.347, 3.733, 11.616], [-6.735, -0.933, 11.616], [-4.041, 0.0, 11.616], [-1.347, 0.933, 11.616], [0.0, 0.0, 9.286], [-5.388, -1.867, 9.286], [-2.694, -0.933, 9.286], [0.0, 2.8, 9.286], [-5.388, 0.933, 9.286], [-2.694, 1.867, 9.286], [-1.347, 0.933, 7.026], [-6.735, -0.933, 7.026], [-4.041, 0.0, 7.026], [-1.347, 3.733, 7.026], [-6.735, 1.867, 7.026], [-4.041, 2.8, 7.026]]}}, {"contact_thickness": "5 planes", "contact_strains": [0.0011, -0.0191], "area_A2": 45.26, "weight": 0.5, "values": {"electron_barrier_eV": 0.939, "hole_barrier_eV": 0.991, "work_function_of_slab_underside_eV": 4.988, "vacuum_level_change_on_adding_sheet_eV": -0.102, "rigid_work_of_separation_J_per_m2": 1.458, "spacing_between_outer_planes_A": 2.43}, "largest_force_eV_per_A": 0.027, "structure_from_learned_potential": {"cell_A": [[0.0, 5.6, 0.0], [-8.082, -2.8, 0.0], [0.0, 0.0, 29.041]], "symbols": ["W", "S", "Se", "W", "S", "Se", "W", "S", "Se", "W", "S", "Se", "W", "S", "Se", "Ta", "Ta", "Ta", "Ta", "Ta", "Ta", "Ta", "Ta", "Ta", "Ta", "Ta", "Ta", "Ta", "Ta", "Ta", "Ta", "Ta", "Ta", "Ta", "Ta", "Ta", "Ta", "Ta", "Ta", "Ta", "Ta", "Ta", "Ta", "Ta", "Ta"], "positions_A": [[-8.074, 3.141, 20.475], [-8.058, 4.994, 22.034], [-8.096, 5.049, 18.812], [-4.86, 3.159, 20.479], [-4.87, 5.007, 22.022], [-4.848, 5.047, 18.732], [-6.468, 5.956, 20.498], [-6.465, 7.826, 21.994], [-6.436, 7.807, 18.614], [-1.599, 3.162, 20.545], [-1.598, 5.042, 22.04], [-1.659, 4.985, 18.782], [-3.245, 5.94, 20.525], [-3.257, 7.824, 22.041], [-3.2, 7.807, 18.84], [-5.376, 0.913, 16.353], [-2.735, 1.892, 16.275], [0.0, 2.771, 16.245], [-5.372, -1.864, 16.31], [-2.652, -0.913, 16.292], [-0.001, -0.008, 16.418], [-6.735, 1.867, 14.019], [-4.041, 2.8, 14.019], [-1.347, 3.733, 14.019], [-6.735, -0.933, 14.019], [-4.041, 0.0, 14.019], [-1.347, 0.933, 14.019], [0.0, 0.0, 11.639], [-5.388, -1.867, 11.639], [-2.694, -0.933, 11.639], [0.0, 2.8, 11.639], [-5.388, 0.933, 11.639], [-2.694, 1.867, 11.639], [-1.347, 0.933, 9.235], [-6.735, -0.933, 9.235], [-4.041, 0.0, 9.235], [-1.347, 3.733, 9.235], [-6.735, 1.867, 9.235], [-4.041, 2.8, 9.235], [-2.694, 1.867, 7.0], [0.0, 2.8, 7.0], [-5.388, 0.933, 7.0], [-2.694, -0.933, 7.0], [0.0, 0.0, 7.0], [-5.388, -1.867, 7.0]]}, "structure_after_dft": {"cell_A": [[0.0, 5.6, 0.0], [-8.082, -2.8, 0.0], [0.0, 0.0, 29.041]], "symbols": ["W", "S", "Se", "W", "S", "Se", "W", "S", "Se", "W", "S", "Se", "W", "S", "Se", "Ta", "Ta", "Ta", "Ta", "Ta", "Ta", "Ta", "Ta", "Ta", "Ta", "Ta", "Ta", "Ta", "Ta", "Ta", "Ta", "Ta", "Ta", "Ta", "Ta", "Ta", "Ta", "Ta", "Ta", "Ta", "Ta", "Ta", "Ta", "Ta", "Ta"], "positions_A": [[-8.059, 3.164, 20.468], [-8.036, 4.994, 22.042], [-8.088, 5.053, 18.795], [-4.816, 3.159, 20.489], [-4.853, 5.004, 22.028], [-4.814, 5.027, 18.696], [-6.458, 5.936, 20.499], [-6.445, 7.822, 21.979], [-6.391, 7.806, 18.599], [-1.574, 3.16, 20.561], [-1.575, 5.05, 22.039], [-1.638, 4.992, 18.763], [-3.228, 5.94, 20.534], [-3.231, 7.818, 22.051], [-3.171, 7.805, 18.831], [-5.369, 0.932, 16.325], [-2.731, 1.898, 16.269], [0.0, 2.766, 16.231], [-5.389, -1.853, 16.297], [-2.657, -0.92, 16.293], [-0.013, -0.006, 16.424], [-6.735, 1.867, 13.981], [-4.041, 2.8, 13.981], [-1.347, 3.733, 13.981], [-6.735, -0.933, 13.981], [-4.041, 0.0, 13.981], [-1.347, 0.933, 13.981], [0.0, 0.0, 11.637], [-5.388, -1.867, 11.637], [-2.694, -0.933, 11.637], [0.0, 2.8, 11.637], [-5.388, 0.933, 11.637], [-2.694, 1.867, 11.637], [-1.347, 0.933, 9.294], [-6.735, -0.933, 9.294], [-4.041, 0.0, 9.294], [-1.347, 3.733, 9.294], [-6.735, 1.867, 9.294], [-4.041, 2.8, 9.294], [-2.694, 1.867, 7.033], [0.0, 2.8, 7.033], [-5.388, 0.933, 7.033], [-2.694, -0.933, 7.033], [0.0, 0.0, 7.033], [-5.388, -1.867, 7.033]]}}], "notes_on_the_results": {"notes": ["the sheet is polar, so its ionisation energy and affinity are those of the side that faces the contact; on the free sheet's far side the vacuum level differs from that side's by +0.71 eV, in r²SCAN", "the sheet is chemically bound, by over 1 J/m², so mixed states may lie in its gap, and the barriers only say where the free sheet's edges would lie"]}, "run_times": ["starting structure from the learned potential PET-MAD, 2 runs (39 to 45 atoms): 46 to 50 s each on 16 vCPUs (AMD EPYC, Intel Xeon).", "r²SCAN+rVV10 relaxation in our DFT code, 2 runs (39 to 45 atoms): 150 to 187 s each on 16 vCPUs (AMD EPYC).", "r²SCAN+rVV10 single point in our DFT code, 2 runs (39 to 45 atoms): 104 to 110 s each on 16 vCPUs (AMD EPYC).", "r²SCAN+rVV10 single points on the whole and its two parts in our DFT code, 2 runs (39 to 45 atoms): 106 to 114 s each on 16 vCPUs (Intel Xeon)."]}